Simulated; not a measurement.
{"formula": "LaAu9Zn3", "space_group": "C2/m", "property": "optical response and colour of a metal", "method": {"name": "r²SCAN", "program": "dft", "known_error": "In our tests on 21 metals, its reflectance near 633 nm missed the measured one by 4 percentage points in the median, but by 19 to 28 in copper, TiN and AuAl₂, and in an earlier test by 38 in VN."}, "notes": ["The spectrum is that of independent particles, without local fields or spin–orbit coupling. The free electrons' damping isn't calculated, but taken as 0.1 eV. The transitions between bands are smeared by 0.1 eV, and their lifetimes, which would smooth peaks and dips, are left out.", "A reflectance is a flat surface's at normal incidence, and the colour is that of its mirror reflection in daylight. They and ε are means over polarisations. The film is free-standing and has that mean ε, and the sunlight is AM1.5G. The sphere is far smaller than the wavelength, and a value for a range is a mean over photon energy.", "r²SCAN puts the filled d bands of Au too high, so any transitions from them begin too low, in a true metal by some tenths of an eV. r²SCAN misplaces the f levels of La, so the transitions from or to them are unreliable.", "The lowest plasmon is taken as the first energy at which ε₁ rises through zero with an ε₂ under 2, or under 5 if that zero is sharp."], "values": {"unscreened_plasma_energy_of_free_electrons_eV": 4.9, "least_unscreened_plasma_energy_over_polarisations_eV": 4.61, "polarisation_of_plasmon_and_onset": "none, as they are those of the mean ε", "lowest_plasmon_eV": null, "interband_onset_eV": null, "reflectance_percent": {"450 nm": 55, "550 nm": 67, "633 nm": 71, "650 nm": 72}, "permittivity_at_633_nm": {"ε1": -14, "ε2": 15}, "interband_ε2": {"0.5 eV": 113, "0.75 eV": 74, "1 eV": 47, "1.25 eV": 34, "1.5 eV": 26, "2 eV": 14, "3 eV": 7.8, "5 eV": 5.5}, "plasmonic_quality_−ε1/ε2_at_633_nm": 0.93, "colour_CIELAB": {"L*": 86, "a*": -2, "b*": 10, "C*": 10}, "sunlight_absorbed_by_an_opaque_piece_percent": 29, "daylight_through_a_10_nm_film_percent": 30, "width_of_hyperbolic_range_eV": 0.0, "absorption_of_a_small_sphere_in_water_um2_per_um3": {"400 to 700 nm": 23, "700 to 1350 nm": 3.3}, "mean_interband_ε2_from_800_to_2500_nm": 54}, "structure": {"cell": {"a": 5.346, "b": 13.407, "c": 6.94, "beta": 108.33}, "sites": [["La", "2a", 0, 0, 0], ["Au", "2c", 0, 0, 0.5], ["Au", "8j", 0.0793, 0.3907, 0.215], ["Au", "8j", 0.1358, 0.178, 0.3315], ["Zn", "2d", 0, 0.5, 0.5], ["Zn", "4e", 0.25, 0.25, 0]], "relaxed_in": "r²SCAN", "starting_structure": "a calculated one from the Alexandria database"}, "ground_state": {"method": "r²SCAN", "program": "dft", "energy_above_hull_meV_per_atom": 0, "magnetic_order": "none"}, "notes_on_the_results": {"notes": ["The free electrons' plasma energy is 4.90 eV (5.1 along b, 5.0 along c and 4.6 perpendicular to the bc plane). The mean ε₁ first rises through zero at 7.21 eV, but with an ε₂ of 3.1 that is too damped to count as a plasmon. With such a loss a zero counts only if its width is under a fifth of its energy, and this one's width is 4.67 eV. The mean ε has no plasmon up to 23 eV.", "The mean ε₂ of the transitions between bands is already over 1 at 0.3 eV, the lowest energy that is looked at, so no onset is given.", "At 633 nm, depending on the polarisation, the reflectance runs from 69 to 73%, a contrast of 4 points.", "The absorption of a small sphere of it in water has no strong, clear peak between 0.5 and 5 eV, but rises to 89 μm² per μm³ by 5 eV. The sphere's plasmon needs ε₁ near −3.5 and a small ε₂.", "From 3.56 eV to 3.82 eV, ε₁ is negative for one polarisation and positive for another, and that is the widest of several such stretches. But to count as hyperbolic it has to be larger in size than ε₂ in both, and no such range is 0.05 eV wide. Within that stretch it comes nearest at 3.68 eV, where ε is −2.6 + 8.4i at 3° from a and 0.13 + 7.9i nearly perpendicular to the ab plane."]}, "run_times": {"this_property": ["r²SCAN single point with independent-particle optics (13 atoms, 324 k-points, 193 bands, k·p interpolation between the k-points): 1.7 min on 16 vCPUs (AMD EPYC)."]}}